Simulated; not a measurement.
{"formula": "Na3SmBr6", "space_group": "R-3", "property": "point defect", "of": {"defect": "Br vacancy"}, "method": {"name": "r²SCAN+rVV10 supercell at one k-point, searched from several starting structures in PBEsol, corrected for its size, and set against HSE06's band edges", "program": "VASP 6.6.1, with our DFT code for the band edges and the permittivity, and pydefect 0.10.1 for the correction", "known_error": "Seven anion vacancies' levels were 0.6 eV from measured ones on average; formation energies were 0.5 eV off for Schottky and Frenkel pairs, nearly all in halides, and a like calculation of neutral oxygen vacancies was 0.8 eV off."}, "notes": ["Charges from +1 to −1 were calculated, in a supercell of 50 atoms whose images lie 10.8 Å apart. There, at one mean-value k-point, away from Γ, VASP relaxed seven defect structures with PBEsol, and then, with r²SCAN+rVV10, the best at each charge that the defect held. A relaxation stops, often at its first step in the second functional, once it is predicted to gain under 4 meV more in the first or 8 meV in the second, and that gain is counted. One that runs out of steps may have up to 50 meV left. The size correction (after Kumagai and Oba) uses a static permittivity of 5.7 to 7.9 by axis.", "The remaining notes are on the crystal's structure and ground state.", "Sm is calculated as trivalent, with its 4f electrons held in the core, so their moment and levels are left out. Its PAW file is pslibrary's, regenerated with an added f projector that was set by agreement with VASP.", "Sm's empty 4f level may really lie below the conduction band, and narrow the gap.", "The gap in r²SCAN+rVV10 is usually too narrow, unless a real 4f level lies inside it."], "caution": "Some of these results are doubtful; see the notes after them.", "values": {"host_band_gap_eV": 5.59, "stable_charges": [1, 0, -1], "transition_levels": [{"charges": "+1/0", "above_valence_band_eV": 4.33, "below_conduction_band_eV": 1.26}, {"charges": "0/-1", "above_valence_band_eV": 5.12, "below_conduction_band_eV": 0.47}], "formation_energy_with_fermi_level_at_valence_band_top_eV": {"+1": -2.78, "0": 1.55, "-1": 6.67}, "formation_energy_with_fermi_level_in_mid_gap_eV": 0.01, "growth_for_these_energies": {"favours_the_defect": "most", "chemical_potentials_from_elements_at_0_K_eV": {"Br": -2.68}, "in_equilibrium_with": ["the phases into which the crystal would decompose, in its place", "solid SmBr₃ from the Materials Project", "solid Sm₂Br₅ (structure by analogy)"]}, "opposite_growth": {"chemical_potentials_from_elements_at_0_K_eV": {"Br": -1.08}, "in_equilibrium_with": ["the phases into which the crystal would decompose, in its place", "Br₂ gas at 1000 K and 1 bar"], "adds_to_formation_energy_eV": 1.6}, "unpaired_electrons": {"+1": 0, "0": 1, "-1": 0}, "capture_of_a_carrier": {"charge_before": 0, "captures": "hole", "zero_phonon_line_eV": 4.33, "relaxation_energy_eV": 1.28, "mean_phonon_energy_meV": 16, "huang_rhys_factor": 78.7, "classical_barrier_to_nonradiative_capture_eV": 1.83, "emission_peak_if_radiative_eV": 3.05, "emission_width_at_300_K_eV": 0.62}}, "structure": {"cell": {"a": 7.297, "c": 20.157}, "sites": [["Na", "3a", 0, 0, 0], ["Na", "6c", 0, 0, 0.3116], ["Sm", "3b", 0, 0, 0.5], ["Br", "18f", 0.0137, 0.3646, 0.252]], "relaxed_in": "r²SCAN+rVV10", "starting_structure": "a calculated one from the Open Quantum Materials Database"}, "ground_state": {"method": "r²SCAN+rVV10", "program": "our DFT code", "energy_above_hull_meV_per_atom": 38, "magnetic_order_without_4f_moments": "none"}, "notes_on_the_results": {"notes": ["Aligned by the mean electrostatic potential, HSE06's valence-band top lies 0.45 eV below r²SCAN+rVV10's, and its conduction-band bottom 0.29 eV above r²SCAN+rVV10's, whose gap is 4.85 eV with the supercell's settings. The 4f electrons of Sm are held in the core, so any band edge, level or trapping that they would bring is left out. Unless it is said below, a deep level stays put while those edges move, so its depth changes by that edge's shift.", "At a charge of +1, its nearest Sm (at first 2.85 Å away) moves about 0.45 Å outwards, and its 3 nearest Na (at first 2.88 to 3.08 Å away) move about 0.3 Å outwards. At a charge of 0, with one unpaired electron and 65% of the atoms' spin on one Sm, its nearest Sm (at first 2.85 Å away) moves about 0.15 Å inwards, and its 3 nearest Na (at first 2.88 to 3.08 Å away) move by up to 0.1 Å outwards and 0.3 Å inwards. At a charge of −1, its nearest Sm (at first 2.85 Å away) moves about 0.35 Å inwards, and its 3 nearest Na (at first 2.88 to 3.08 Å away) move by 0.1 to 0.9 Å inwards.", "The competing phases have Sm only as trivalent, so a real phase with another valence could raise the defect's least cost. These energies put the crystal 38 meV per atom above its competing phases of other formulas, so it is taken as level with them, which narrows the chemical potentials' range or fixes them.", "At a charge of 0 the defect can capture a hole from the valence-band top, which frees 4.33 eV. The atoms then move, by 10.4 amu^½ Å in mass-weighted distance, and give 1.28 eV to phonons, so the emission peaks at 3.05 eV. Of that relaxation, 0.35 eV is the correction for the cell's size, mostly for the ions' polarisation beyond it. The motion and its forces are only those within the cell. By the forces that set off that motion, the phonons' mean energy is 16 meV, and so the Huang–Rhys factor is 79. That makes the band 0.34 eV wide at half its height in the cold, and 0.62 eV at 300 K. The two states' parabolas cross 1.8 eV up, which is the classical barrier to capture without light. Any error in HSE06's gap passes into these energies. Stiff modes rule the phonons' mean energy, so the Huang–Rhys factor is a lower bound. The hole is taken from its band's edge, though by this method it first traps itself in this crystal, by 0.85 eV, which would lower the zero-phonon line by as much. In our tests in GaN, this method's emission peaks were 0.15 to 0.9 eV too low.", "Br₂ is taken as no richer than at 1000 K and 1 bar, and all else is at 0 K. With the Fermi level less than 2.78 eV above the valence-band top its energy is below zero, so it would form until it had pushed the Fermi level back.", "By this method, the last electron at a charge of −1 is bound hardly more deeply, if at all, than one that traps itself in the perfect crystal, which gains 0.51 eV with its self-interaction avoided. So it may belong or pass to the host, and that charge may not be stable. HSE06 often makes so wide a gap too narrow, by a few tenths of an eV or, in the widest, by over 2 eV, so levels may lie further from one edge or both than is given, and one just inside the true gap may be missed. The edges' error also passes into the formation energies of charged states, and of those with a shallow or localised carrier.", "The remaining notes are on the crystal's structure and ground state.", "Another structure of this formula, one built by analogy with a form of Na₃GdBr₆, in space group R3, lies 13 meV per atom below the crystal."]}, "run_times": {"this_property": ["Our DFT code, r²SCAN single point, 2 runs (10 atoms): 8 s (50 k-points) and 13 s (5×5×5 k-mesh) on 4 vCPUs (Intel Xeon).", "Our DFT code, r²SCAN single point with band energies, 4 runs (10 atoms): from 11 s (50 k-points, bands at 19 k-points) to 15 s (50 k-points, bands at 47 k-points) on 4 vCPUs (Intel Xeon), summing to 52 s.", "Our DFT code, HSE06 single point with band energies (10 atoms, 16 k-points, bands at 4 k-points): 45 s on 16 vCPUs (Intel Xeon).", "Our DFT code, r²SCAN DFPT Γ-point phonons, permittivity and Born charges with their ground state (10 atoms, 50 k-points, 72-point k-mesh for the field's response in a reduced basis, 256-point k-mesh for the sum of the electric susceptibility): 3.4 min on 16 vCPUs (Intel Xeon).", "pydefect, finite-size charge corrections, 8 runs: 2 to 3 s each on 4 vCPUs, summing to 19 s.", "Its runs, timed or not, include those on the perfect crystal, and any on an element, but not those behind its hull of competing phases."]}}